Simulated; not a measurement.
{"formula": "LiAgZn2F6", "space_group": "C2/c", "property": "band gap", "method": {"name": "HSE06, without phonons or spin–orbit coupling, but for the values that name the coupling", "program": "dft", "known_error": "In our tests on 80 compounds of Cu or Ag, HSE06 missed the measured gap by 0.35 eV on average, and was usually too narrow."}, "notes": ["HSE06's band edges were sought on its k-mesh, at points where the ground state's bands lie at or near their edges, and where its own levels pointed to a narrower gap. So a place that symmetry doesn't fix is usually taken from those bands, and is only rough.", "The change that spin–orbit coupling makes to the gap is from HSE06 made self-consistent with it.", "Coordinates of k are in the reciprocal axes of the conventional cell."], "structure": {"cell": {"a": 9.433, "b": 11.078, "c": 6.079, "beta": 113.72}, "sites": [["Li", "4e", 0, 0.1817, 0.25], ["Ag", "4e", 0, 0.8938, 0.25], ["Zn", "8f", 0.1441, 0.4117, 0.6684], ["F", "8f", 0.0944, 0.2548, 0.5448], ["F", "8f", 0.1105, 0.4439, 0.9642], ["F", "8f", 0.1347, 0.077, 0.1895]], "relaxed_in": "r²SCAN", "starting_structure": "a calculated one from the Alexandria database"}, "values": {"band_gap_eV": 3.99, "gap_type": "indirect, but nearly direct", "valence_top_at": "near k = (0.19, 0, −0.24)", "conduction_bottom_at": "Γ", "least_direct_gap_eV": 4.01, "least_direct_gap_at": "Γ", "band_gap_with_spin_orbit_eV": 3.88, "gap_type_with_spin_orbit": "indirect", "valence_top_with_spin_orbit_at": "zone-boundary point k = (0, 1, 0)", "least_direct_gap_with_spin_orbit_eV": 3.92}, "ground_state": {"method": "r²SCAN", "program": "dft", "energy_above_hull_meV_per_atom": 94, "band_gap_eV": 2.42, "magnetic_order": "none"}, "notes_on_the_results": {"notes": ["At their nearest, the two edges' k-points lie 0.25 Å⁻¹ apart."]}, "run_times": {"this_property": ["HSE06 single point with band energies, 2 runs (20 atoms, bands at 5 k-points): 26 s (18 k-points) and 36 s (36 k-points) on 16 vCPUs (Intel Xeon).", "r²SCAN+SOC single point with band energies (20 atoms, 24 k-points, with a search for the band edges over many further k-points): 15 s on 16 vCPUs (Intel Xeon).", "HSE06+SOC single point with band energies (20 atoms, 18 k-points, bands at 2 k-points): 97 s on 32 vCPUs (Intel Xeon).", "Together these used 72 vCPU-minutes."]}}